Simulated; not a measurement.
{"formula": "Ba2Cd3In", "space_group": "Cm", "property": "relaxed structure and formation energy", "method": {"name": "r²SCAN", "program": "dft", "known_error": "On alloys and other crystals with few anions or none in our tests, it missed measured formation enthalpies by 0.05 eV per atom and volumes by 1.5% on average. Its competing phases and elements may have used any of our builds. Put on one zero, their energies agreed within 0.13 meV per atom in nine of ten, but about one magnetic run in fifty ended in another state."}, "notes": ["A learned potential took the relaxation's first steps, and DFT finished it. No distortion of lower symmetry was looked for, except any that an order of spins or orbitals brings, so the crystal may be unstable against one.", "The hull is built from a list of measured and predicted phases of these elements, in the same method. Most of those were relaxed by a learned potential and then loosely by DFT, which in a few left the potential's cell as it was.", "The states at the Fermi level are averaged over about 0.1 eV.", "A label such as Ba1 counts that element's sites, in the structure's order.", "The formation energy is relative to bcc Ba, hcp Cd and tetragonal In.", "Our list of phases has no other structure of this formula, so none was compared."], "structure": {"cell": {"a": 12.185, "b": 5.196, "c": 8.548, "beta": 134.18}, "sites": [["Ba", "2a", 0, 0, 0], ["Ba", "2a", 0.0921, 0, 0.5982], ["Cd", "2a", 0.3784, 0, 0.562], ["Cd", "2a", 0.7062, 0, 0.4046], ["Cd", "2a", 0.7101, 0, 0.0166], ["In", "2a", 0.3814, 0, 0.1987]], "relaxed_in": "r²SCAN", "before_relaxation": {"source": "a calculated one from the Open Quantum Materials Database", "space_group": "Cm", "cell": {"a": 12.11, "b": 5.268, "c": 8.523, "beta": 134.6}, "sites": [["Ba", "2a", 0, 0, 0], ["Ba", "2a", 0.1026, 0, 0.6073], ["Cd", "2a", 0.3864, 0, 0.5697], ["Cd", "2a", 0.7136, 0, 0.4048], ["Cd", "2a", 0.7148, 0, 0.0265], ["In", "2a", 0.3879, 0, 0.2048]]}}, "values": {"formation_energy_eV_per_atom": -0.45, "energy_above_hull_meV_per_atom": 2, "cohesive_energy_eV_per_atom": 2.06, "band_gap_eV": 0.0, "states_at_fermi_level_per_eV_per_atom": 0.62, "unenhanced_sommerfeld_coefficient_mJ_per_K2_per_mol_of_atoms": 1.47, "density_g_per_cm3": 6.22, "volume_Å3_per_atom": 32.34, "magnetic_order": "none", "dimensions_of_bonding": 3, "is_polar": true, "nearest_neighbours_Å": {"Cd–Cd": 3.0, "Cd–In": 3.0, "Ba–Cd": 3.54}, "neighbours": {"Ba1": "9 Cd at 3.58 to 3.90 Å, 3 In (1 at 3.67 and 2 at 3.89 Å) and 4 Ba (1 at 4.29 and 3 at 4.41 Å)", "Ba2": "9 Cd at 3.54 to 3.83 Å, 3 In (2 at 3.57 and 1 at 3.68 Å) and 4 Ba (1 at 4.29 and 3 at 4.41 Å)", "Cd1": "3 Cd (2 at 3.00 and 1 at 3.09 Å), 1 In at 3.13 Å and 6 Ba at 3.54 to 3.90 Å", "Cd2": "3 Cd (2 at 3.00 and 1 at 3.35 Å), 1 In at 3.01 Å and 6 Ba at 3.59 to 3.83 Å", "Cd3": "2 In at 3.00 Å, 2 Cd at 3.09 and 3.35 Å and 6 Ba at 3.58 to 3.80 Å", "In": "4 Cd (2 at 3.00, 1 at 3.01 and 1 at 3.13 Å) and 6 Ba at 3.57 to 3.89 Å"}, "lowest_mixture_of_other_formulas": [{"formula": "BaCd2", "space_group": "Imma", "share_of_atoms": 0.625, "formation_energy_eV_per_atom": -0.377, "structure_is_from": "the Materials Project"}, {"formula": "Ba3Cd2In4", "space_group": "Cm", "share_of_atoms": 0.375, "formation_energy_eV_per_atom": -0.577, "structure_is_from": "our own calculations"}], "energy_above_that_mixture_meV_per_atom": 2}, "notes_on_the_results": {"notes": ["The relaxed crystal is itself among the listed phases, one from OQMD.", "No lower state came from starting with parallel spins."]}, "run_times": {"relaxation_and_ground_state": ["The learned potential PET-MAD, first guess at the structure, which DFT may not use (6 atoms): 15 s on 4 vCPUs (AMD EPYC).", "r²SCAN single point, 5 runs (6 atoms): from 7 s (160 k-points, light settings) to 56 s (500 k-points) on 4 vCPUs, summing to 1.9 min.", "r²SCAN relaxation (6 atoms, 180 k-points, 5 steps): 12 s on 16 vCPUs (Intel Xeon).", "r²SCAN single point with band energies (6 atoms, 256 k-points, bands at 362 k-points): 30 s on 16 vCPUs (Intel Xeon).", "Together these used 20 vCPU-minutes."]}}